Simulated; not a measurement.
{"formula": "Pr3Co3Ga", "space_group": "Cmcm", "property": "magnetic ground state among collinear orders", "method": {"name": "r²SCAN", "program": "our DFT code", "known_error": "On metals of V to Ni other than oxides and halides in our tests, it told rightly whether a magnet has a net moment or is an antiferromagnet in 82 of 96, made strong magnets' net moments 14% too large on average, and gave moments to 13 of 22 that have no magnetic order. Its competing phases and elements may have used one too. Put on one zero, their energies agreed within 0.13 meV per atom in nine of ten, but about one magnetic run in fifty ended in another state."}, "notes": ["The moments are spins alone, and a site's is that within a sphere whose radius is about 0.4 of its atom's shortest bond.", "A label such as Pr1 counts that element's sites, in the structure's order.", "Pr is calculated as trivalent, with its 4f electrons held in the core, so their moment and levels are left out. Its PAW file is pslibrary's, regenerated with an added f projector that was set by agreement with VASP.", "r²SCAN puts the magnetic metals Cr, Fe and Co too low in energy beside many of their compounds, so one that has been made can seem unstable, most of all where that element is among its competing phases.", "r²SCAN can give a metal moments that are too large, or that the real one lacks, and can choose the wrong order."], "caution": "Some of these results are doubtful; see the notes after them.", "values": {"magnetic_order_without_4f_moments": "antiferromagnetic", "kind_of_order_is_decided_in_this_method": true, "net_moment_without_4f_moments_μB_per_formula_unit": 0.0, "site_moments_without_4f_moments_μB": {"Pr1": [0.07, -0.07], "Pr2": [0.16, -0.16], "Co1": [1.52, -1.52], "Co2": [1.55, -1.55]}, "list_of_orders": [{"order": "the ground state's order (spins opposed in none of the Co1–Co2 pairs at 2.35 Å, none of the Co2–Co2 pairs at 2.57 Å, none at 4.30 Å, none at 5.01 Å and all at 5.03 Å)", "energy_meV_per_magnetic_atom": -25}, {"order": "spins opposed in none of the Co1–Co2 pairs at 2.35 Å, none of the Co2–Co2 pairs at 2.57 Å, 2/3 at 4.30 Å, all at 5.01 Å and half at 5.03 Å", "energy_meV_per_magnetic_atom": -0.3}, {"order": "parallel spins", "energy_meV_per_magnetic_atom": 0}, {"order": "spins opposed in all of the Co1–Co2 pairs at 2.35 Å, all of the Co2–Co2 pairs at 2.57 Å, none at 4.30 Å, all at 5.01 Å and all at 5.03 Å (1.0 μB on Co)", "energy_meV_per_magnetic_atom": 213}]}, "structure": {"cell": {"a": 4.327, "b": 10.853, "c": 12.731}, "sites": [["Pr", "4c", 0, -0.024, 0.25], ["Pr", "8f", 0, 0.2649, 0.1069], ["Co", "4c", 0, 0.6517, 0.25], ["Co", "8f", 0, 0.4382, 0.5847], ["Ga", "4a", 0, 0, 0]], "relaxed_in": "r²SCAN", "starting_structure": "a calculated one from the Materials Project"}, "ground_state": {"method": "r²SCAN", "program": "our DFT code", "energy_above_hull_meV_per_atom": 79}, "notes_on_the_results": {"notes": ["By their coarse meshes of k-points, the list's energies can be several meV off.", "The crystal's relaxation moved far from the starting structure.", "Spins are parallel out to 5.02 Å, and opposed in all of the Co2–Co2 pairs at 5.10 Å and in all of the Co1–Co2 pairs at 5.38 Å. The spins form alternating (100) layers, 2.2 Å apart.", "This is the lowest state found from 23 collinear starts. The list's distances and energies, per Co, are from rougher runs with fewer k-points, on the structure relaxed from parallel spins. With the two compared states relaxed and with the full k-points, this state lies 28 meV per Co below parallel spins. The list leaves out further states, from +22 up."]}}